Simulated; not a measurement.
{"series": "Wet etching of SiH₂(OH)–SiF₃, with 3 further water molecules", "what_changes": "the etchant", "about": "These values are gathered from the members' own records, and the series may have further members that aren't given here. A pair of members is compared in the methods that have both. The methods disagree on it if two put it in opposite orders, each by more than any stated margin, and it's otherwise too close to tell if one is within that margin. Signs are counted likewise. A percentage is null where the mean size is within the margin. Agreement between methods doesn't show that they're right.", "quantities": [{"quantity": "the free-energy barrier at 25 °C, in kJ/mol, as the largest rise from the separate reactants, their complex or an intermediate", "methods_and_checks": ["Each cluster is a free molecule, whose name gives the bond that breaks after a dash, or as atoms 1 and 2 of its SMILES, and one step's rate isn't a film's etch rate. The functionals' values are def2-TZVPD single points by PySCF 2.15.1, in SMD water unless another continuum is named, on B3LYP-D4's structures, which a learned potential proposed, and with B3LYP-D4's vibrations. Any CCSD(T) is Psi4 1.11's DLPNO, with MP2's correction to the basis limit and ωB97M-V's solvation. The separate reactants are the cluster alone, and the etchant with its waters, each at 1 mol/L but for water, which is pure. Every method's barrier is along the path whose top is the lowest found by ωB97M-V, though it may start from a minimum beside that path, and every method's highest free energy is on that same path, which needn't be the lowest by the other methods. These calculations missed their check against measurements. ωB97M-V's barriers are 13 kJ/mol (17%) off on average for molecules in water, and order 49 of 53 clearly different pairs rightly, but its differences are about as far off as the measured ones are large. Against films' etch rates it's 27 kJ/mol (30%) off for Si, Ge and their compounds, and 44 (54%) too low for metals' oxides. It orders only 24 of 35 clear pairs of films rightly, and wrongly makes nitride faster than silica in dilute HF, and Ge slower than Si in H₂O₂.", {"for": ["H₂O₂, as an oxidant", "HO₂⁻, as an oxidant"], "about": "In our oxidations by peroxides, ωB97M-V is on average 14 kJ/mol (about 12% of the barrier) above CCSD(T) at 100 highest saddles whose O–O is over 1.7 Å, by up to 49, but on average level with it at 292 shorter ones. So a barrier with a long O–O is probably too high, and its choice between two mechanisms with unlike O–O lengths is unreliable."}, {"for": ["H₂O₂, as an oxidant", "HO₂⁻, as an oxidant"], "about": "The products' complex is the lowest oxidised form that was found, which may lie further steps beyond the last saddle."}], "members": [{"member": "water", "note": "Associative. Its record lists a doubt.", "ωB97M-V": 49.2, "PBE0-D3(BJ)": 52.8, "r²SCAN-D4": 55.0, "LC-ωPBE-D3(BJ)": 61.7, "CCSD(T)": 68.4, "ωB97M-V in C-PCM": 57.6}, {"member": "HF", "note": "Associative.", "ωB97M-V": 30.9, "PBE0-D3(BJ)": 42.8, "r²SCAN-D4": 45.2, "LC-ωPBE-D3(BJ)": 51.9, "CCSD(T)": 50.2, "ωB97M-V in C-PCM": 42.4}, {"member": "F⁻", "note": "Associative.", "ωB97M-V": 24.8, "PBE0-D3(BJ)": 36.2, "r²SCAN-D4": 23.8, "LC-ωPBE-D3(BJ)": 36.3, "CCSD(T)": 36.5, "ωB97M-V in C-PCM": 23.6}, {"member": "HF₂⁻", "note": "Associative.", "ωB97M-V": 31.8, "PBE0-D3(BJ)": 34.9, "r²SCAN-D4": 30.9, "LC-ωPBE-D3(BJ)": 51.6, "CCSD(T)": 48.2, "ωB97M-V in C-PCM": 25.4}, {"member": "H₂O₂, as an oxidant", "note": "Oxidation in several steps.", "ωB97M-V": 50.5, "PBE0-D3(BJ)": 36.3, "r²SCAN-D4": 17.3, "LC-ωPBE-D3(BJ)": 67.0, "CCSD(T)": 54.4, "ωB97M-V in C-PCM": 56.3}, {"member": "HO₂⁻, as an oxidant", "note": "Oxidation in several steps. Its record lists a doubt.", "PBE0-D3(BJ)": 52.0, "r²SCAN-D4": 44.1, "LC-ωPBE-D3(BJ)": 63.9, "CCSD(T)": 67.4, "ωB97M-V in C-PCM": 68.1}]}, {"quantity": "the path's highest free energy above the separate reactants at 25 °C, in kJ/mol", "methods_and_checks": ["Each cluster is a free molecule, whose name gives the bond that breaks after a dash, or as atoms 1 and 2 of its SMILES, and one step's rate isn't a film's etch rate. The functionals' values are def2-TZVPD single points by PySCF 2.15.1, in SMD water unless another continuum is named, on B3LYP-D4's structures, which a learned potential proposed, and with B3LYP-D4's vibrations. Any CCSD(T) is Psi4 1.11's DLPNO, with MP2's correction to the basis limit and ωB97M-V's solvation. The separate reactants are the cluster alone, and the etchant with its waters, each at 1 mol/L but for water, which is pure. Every method's barrier is along the path whose top is the lowest found by ωB97M-V, though it may start from a minimum beside that path, and every method's highest free energy is on that same path, which needn't be the lowest by the other methods. These calculations missed their check against measurements. ωB97M-V's barriers are 13 kJ/mol (17%) off on average for molecules in water, and order 49 of 53 clearly different pairs rightly, but its differences are about as far off as the measured ones are large. Against films' etch rates it's 27 kJ/mol (30%) off for Si, Ge and their compounds, and 44 (54%) too low for metals' oxides. It orders only 24 of 35 clear pairs of films rightly, and wrongly makes nitride faster than silica in dilute HF, and Ge slower than Si in H₂O₂.", {"for": ["H₂O₂, as an oxidant", "HO₂⁻, as an oxidant"], "about": "In our oxidations by peroxides, ωB97M-V is on average 14 kJ/mol (about 12% of the barrier) above CCSD(T) at 100 highest saddles whose O–O is over 1.7 Å, by up to 49, but on average level with it at 292 shorter ones. So a barrier with a long O–O is probably too high, and its choice between two mechanisms with unlike O–O lengths is unreliable."}, {"for": ["H₂O₂, as an oxidant", "HO₂⁻, as an oxidant"], "about": "The products' complex is the lowest oxidised form that was found, which may lie further steps beyond the last saddle."}], "members": [{"member": "water", "ωB97M-V": 49.2, "PBE0-D3(BJ)": 52.8, "r²SCAN-D4": 55.0, "LC-ωPBE-D3(BJ)": 61.7, "CCSD(T)": 68.4, "ωB97M-V in C-PCM": 57.6}, {"member": "HF", "ωB97M-V": 30.9, "PBE0-D3(BJ)": 42.8, "r²SCAN-D4": 45.2, "LC-ωPBE-D3(BJ)": 51.9, "CCSD(T)": 50.2, "ωB97M-V in C-PCM": 42.4}, {"member": "F⁻", "ωB97M-V": 24.8, "PBE0-D3(BJ)": 36.2, "r²SCAN-D4": 23.8, "LC-ωPBE-D3(BJ)": 36.3, "CCSD(T)": 36.5, "ωB97M-V in C-PCM": 23.6}, {"member": "HF₂⁻", "ωB97M-V": 31.8, "PBE0-D3(BJ)": 34.9, "r²SCAN-D4": 30.9, "LC-ωPBE-D3(BJ)": 51.6, "CCSD(T)": 48.2, "ωB97M-V in C-PCM": 25.1}, {"member": "H₂O₂, as an oxidant", "ωB97M-V": 50.5, "PBE0-D3(BJ)": 36.3, "r²SCAN-D4": 17.3, "LC-ωPBE-D3(BJ)": 67.0, "CCSD(T)": 54.4, "ωB97M-V in C-PCM": 56.3}, {"member": "HO₂⁻, as an oxidant", "ωB97M-V": 9.6, "PBE0-D3(BJ)": 0.6, "r²SCAN-D4": -11.3, "LC-ωPBE-D3(BJ)": 12.2, "CCSD(T)": 20.4, "ωB97M-V in C-PCM": 7.7}], "agreement": {"margin": 4.0, "all methods": {"on_each_member's_sign": {"agree": 5, "disagree": 1}, "on_each_pair's_order": {"agree": 9, "disagree": 4, "too_close_to_tell": 2}}, "PBE0-D3(BJ) against ωB97M-V": {"on_each_member's_sign": {"agree": 5, "disagree": 0, "too_close_to_tell": 1}, "on_each_pair's_order": {"agree": 9, "disagree": 1, "too_close_to_tell": 5}, "mean_difference": 1.13, "mean_absolute_difference_as_percent_of_the_mean_size": 27.0, "mean_absolute_difference_in_changes_between_members_as_percent_of_their_mean_size": 69.0}, "r²SCAN-D4 against ωB97M-V": {"on_each_member's_sign": {"agree": 5, "disagree": 1}, "on_each_pair's_order": {"agree": 10, "disagree": 3, "too_close_to_tell": 2}, "mean_difference": -5.98, "mean_absolute_difference_as_percent_of_the_mean_size": 38.7, "mean_absolute_difference_in_changes_between_members_as_percent_of_their_mean_size": 114.0}, "LC-ωPBE-D3(BJ) against ωB97M-V": {"on_each_member's_sign": {"agree": 6, "disagree": 0}, "on_each_pair's_order": {"agree": 13, "disagree": 0, "too_close_to_tell": 2}, "mean_difference": 14.0, "mean_absolute_difference_as_percent_of_the_mean_size": 42.6, "mean_absolute_difference_in_changes_between_members_as_percent_of_their_mean_size": 43.4}, "CCSD(T) against ωB97M-V": {"on_each_member's_sign": {"agree": 6, "disagree": 0}, "on_each_pair's_order": {"agree": 13, "disagree": 0, "too_close_to_tell": 2}, "mean_difference": 13.6, "mean_absolute_difference_as_percent_of_the_mean_size": 41.3, "mean_absolute_difference_in_changes_between_members_as_percent_of_their_mean_size": 38.4}, "ωB97M-V in C-PCM against ωB97M-V": {"on_each_member's_sign": {"agree": 6, "disagree": 0}, "on_each_pair's_order": {"agree": 12, "disagree": 0, "too_close_to_tell": 3}, "mean_difference": 2.65, "mean_absolute_difference_as_percent_of_the_mean_size": 18.0, "mean_absolute_difference_in_changes_between_members_as_percent_of_their_mean_size": 46.3}}}, {"quantity": "the free energy of the whole reaction with the neutral reagent, between separate molecules with no explicit water at 25 °C, in kJ/mol", "methods_and_checks": ["Each cluster is a free molecule, whose name gives the bond that breaks after a dash, or as atoms 1 and 2 of its SMILES, and one step's rate isn't a film's etch rate. The functionals' values are def2-TZVPD single points by PySCF 2.15.1, in SMD water unless another continuum is named, on B3LYP-D4's structures, which a learned potential proposed, and with B3LYP-D4's vibrations. Any CCSD(T) is Psi4 1.11's DLPNO, with MP2's correction to the basis limit and ωB97M-V's solvation. The separate reactants are the cluster alone, and the etchant with its waters, each at 1 mol/L but for water, which is pure.", "Against eight measured equilibria, ωB97M-V's net reactions are 28 kJ/mol (109%) too favourable for the four in which HF replaces a borate's OH, and 6 (47%) off on average for the rest.", {"for": ["HF"], "about": "Against the NBS tables (Wagman et al., J. Phys. Chem. Ref. Data 11, Suppl. 2, 1982), ωB97M-V in SMD hydrates a lone HF 14 kJ/mol (43%) too weakly, and a water 4 kJ/mol (16%) too strongly, which by itself makes the side with HF too high."}], "members": [{"member": "water", "ωB97M-V": -129.0, "PBE0-D3(BJ)": -110.0, "r²SCAN-D4": -123.7, "LC-ωPBE-D3(BJ)": -115.0, "CCSD(T)": -128.0, "ωB97M-V in C-PCM": -132.9}, {"member": "HF", "ωB97M-V": -162.9, "PBE0-D3(BJ)": -142.1, "r²SCAN-D4": -159.0, "LC-ωPBE-D3(BJ)": -147.8, "CCSD(T)": -162.2, "ωB97M-V in C-PCM": -164.3}, {"member": "H₂O₂, as an oxidant", "ωB97M-V": -571.3, "PBE0-D3(BJ)": -547.7, "r²SCAN-D4": -565.0, "LC-ωPBE-D3(BJ)": -559.6, "CCSD(T)": -585.9, "ωB97M-V in C-PCM": -574.1}], "agreement": {"margin": 4.0, "all methods": {"on_each_member's_sign": {"agree": 3, "disagree": 0}, "on_each_pair's_order": {"agree": 3, "disagree": 0}}, "PBE0-D3(BJ) against ωB97M-V": {"on_each_member's_sign": {"agree": 3, "disagree": 0}, "on_each_pair's_order": {"agree": 3, "disagree": 0}, "mean_difference": 21.1, "mean_absolute_difference_as_percent_of_the_mean_size": 7.3, "mean_absolute_difference_in_changes_between_members_as_percent_of_their_mean_size": 1.0}, "r²SCAN-D4 against ωB97M-V": {"on_each_member's_sign": {"agree": 3, "disagree": 0}, "on_each_pair's_order": {"agree": 3, "disagree": 0}, "mean_difference": 5.17, "mean_absolute_difference_as_percent_of_the_mean_size": 1.8, "mean_absolute_difference_in_changes_between_members_as_percent_of_their_mean_size": 0.5}, "LC-ωPBE-D3(BJ) against ωB97M-V": {"on_each_member's_sign": {"agree": 3, "disagree": 0}, "on_each_pair's_order": {"agree": 3, "disagree": 0}, "mean_difference": 13.6, "mean_absolute_difference_as_percent_of_the_mean_size": 4.7, "mean_absolute_difference_in_changes_between_members_as_percent_of_their_mean_size": 0.8}, "CCSD(T) against ωB97M-V": {"on_each_member's_sign": {"agree": 3, "disagree": 0}, "on_each_pair's_order": {"agree": 3, "disagree": 0}, "mean_difference": -4.3, "mean_absolute_difference_as_percent_of_the_mean_size": 1.9, "mean_absolute_difference_in_changes_between_members_as_percent_of_their_mean_size": 3.5}, "ωB97M-V in C-PCM against ωB97M-V": {"on_each_member's_sign": {"agree": 3, "disagree": 0}, "on_each_pair's_order": {"agree": 3, "disagree": 0}, "mean_difference": -2.7, "mean_absolute_difference_as_percent_of_the_mean_size": 0.9, "mean_absolute_difference_in_changes_between_members_as_percent_of_their_mean_size": 0.6}}}]}